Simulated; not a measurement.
{"material": "amorphous BeMgO₂ on GaN", "family": "amorphous insulators on GaN and silicon carbide", "design": {"channel": "GaN", "host": "Be", "guest": "Mg", "share": 0.5, "nitrogen": 0}, "what": "one periodic stack of amorphous BeMgO₂ and GaN(0001), with two interfaces", "formula": "Be37Ga120Mg37H18N120O83", "method": "Quenched from the melt with the learned potential PET-MAD, and partly relaxed in r²SCAN with the channel's inner planes held. The barriers use this stack's line-up, HSE06 edges for the channel, and dielectric-dependent PBE0 edges for the vibrating glass. The channel is two mirrored halves, whose backs are capped with hydrogen and face each other across a gap.", "check_against_measurements": {"summary": "Barriers for holes were compared with 18 photoemission values from three groups, mostly of simple oxides on GaN. A change of insulator within one group's values was 0.63 eV off, against 1.03 eV for predicting no change, but among the metal oxides alone it was hardly better than predicting no change. Barriers for electrons failed the same check (1.6 eV off, no better than no change), and oxynitrides, the interface's own dipole and the other properties are unchecked.", "properties": {"barrier for holes": {"bar": "missed, with an error in a change of 0.63 eV, where 0.5 was allowed and predicting no change gives 1.03", "least_change_taken_as_resolved": "0.65 eV"}}, "failed": {"barrier for electrons": "an error in a change of 1.63 eV, against a bar of 0.50 and 1.60 for predicting no change"}}, "known_limit": "Against 12 measured cases on GaN and SiC, ten of this method's conduction edges were within about 0.8 eV, as often high as low. MgO's was about 3 eV too low, and that of an oxide of Al and Ti 1.5 eV too high. So a change in the barrier for electrons between insulators was no better than predicting none.", "caveats": ["By our own rule, a cell is partly crystallised if its cations' strongest Bragg peak is over half a perfect crystal's. Glassy ones have 0.15 to 0.4 of it, and some lie between.", "The hybrid's gaps of these glasses can miss those of real films by about 2 eV either way. Silica's is 9.9 eV against a measured 8.9 (Afanas'ev and Stesmans, 2000), and MgO's barriers on GaN are 2.3 eV for holes and 0.1 for electrons, against a measured 1.2 and 2.8 (Supardan and colleagues, 2019)."], "against_photoemission": "This very pair wasn't compared. In the check's MgO on GaN, the insulator's conduction edge over the channel's valence edge is 2.91 eV below one group's measured value, and the barrier for holes is 1.12 eV above one group's measured value. This design may miss by another amount.", "quench_ps": 13.8, "partly_crystallised": false, "strongest_bragg_peak_of_the_cations": 0.172, "barriers_ev": {"electrons": 2.246, "holes": 1.521}, "r2scan_gap_at_one_k_point_ev": 2.305, "largest_force_left_ev_angstrom": 0.037, "structure_from_learned_potential": {"lattice_angstrom": [[9.567, 5.524, 0.0], [-9.567, 5.524, 0.0], [0.0, 0.0, 47.019]], "sites_fractional": [["Ga", 0.9972, 0.4983, 0.5973], ["Ga", 0.169, 0.8379, 0.5973], ["Ga", 0.9988, 0.9976, 0.5949], ["Ga", 0.1707, 0.3355, 0.5963], ["Ga", 0.337, 0.6668, 0.5979], ["Ga", 0.3388, 0.1706, 0.5941], ["Ga", 0.5011, 0.5021, 0.5976], ["Ga", 0.6667, 0.8399, 0.5962], ["Ga", 0.4956, 0.0, 0.5976], ["Ga", 0.666, 0.3392, 0.5969], ["Ga", 0.8381, 0.6709, 0.5958], ["Ga", 0.8304, 0.1674, 0.5961], ["N", 0.1671, 0.6672, 0.5853], ["N", 0.3329, 0.0006, 0.5821], ["N", 0.1673, 0.167, 0.5831], ["N", 0.3355, 0.5009, 0.5825], ["N", 0.4985, 0.8362, 0.5833], ["N", 0.5029, 0.3391, 0.5821], ["N", 0.6677, 0.6702, 0.5844], ["N", 0.8358, 0.0052, 0.5822], ["N", 0.6645, 0.1695, 0.584], ["N", 0.8329, 0.5017, 0.5828], ["N", 0.0031, 0.8342, 0.5816], ["N", 0.0012, 0.3326, 0.5837], ["Ga", 0.167, 0.6669, 0.5424], ["Ga", 0.3331, 0.9994, 0.5411], ["Ga", 0.1666, 0.1668, 0.5413], ["Ga", 0.334, 0.5003, 0.5415], ["Ga", 0.4994, 0.8336, 0.5417], ["Ga", 0.5009, 0.3348, 0.541], ["Ga", 0.6665, 0.6668, 0.542], ["Ga", 0.8337, 0.0007, 0.541], ["Ga", 0.6658, 0.1669, 0.5418], ["Ga", 0.8332, 0.5001, 0.5414], ["Ga", 0.0008, 0.8333, 0.5408], ["Ga", 0.0004, 0.3332, 0.5417], ["N", 0.0, 0.5, 0.5279], ["N", 0.1667, 0.8333, 0.5279], ["N", 0.0, 0.0, 0.5279], ["N", 0.1667, 0.3333, 0.5279], ["N", 0.3333, 0.6667, 0.5279], ["N", 0.3333, 0.1667, 0.5279], ["N", 0.5, 0.5, 0.5279], ["N", 0.6667, 0.8333, 0.5279], ["N", 0.5, 0.0, 0.5279], ["N", 0.6667, 0.3333, 0.5279], ["N", 0.8333, 0.6667, 0.5279], ["N", 0.8333, 0.1667, 0.5279], ["Ga", 0.0, 0.5, 0.4862], ["Ga", 0.1667, 0.8333, 0.4862], ["Ga", 0.0, 0.0, 0.4862], ["Ga", 0.1667, 0.3333, 0.4862], ["Ga", 0.3333, 0.6667, 0.4862], ["Ga", 0.3333, 0.1667, 0.4862], ["Ga", 0.5, 0.5, 0.4862], ["Ga", 0.6667, 0.8333, 0.4862], ["Ga", 0.5, 0.0, 0.4862], ["Ga", 0.6667, 0.3333, 0.4862], ["Ga", 0.8333, 0.6667, 0.4862], ["Ga", 0.8333, 0.1667, 0.4862], ["N", 0.1667, 0.6667, 0.4726], ["N", 0.3333, 1.0, 0.4726], ["N", 0.1667, 0.1667, 0.4726], ["N", 0.3333, 0.5, 0.4726], ["N", 0.5, 0.8333, 0.4726], ["N", 0.5, 0.3333, 0.4726], ["N", 0.6667, 0.6667, 0.4726], ["N", 0.8333, 1.0, 0.4726], ["N", 0.6667, 0.1667, 0.4726], ["N", 0.8333, 0.5, 0.4726], ["N", 0.0, 0.8333, 0.4726], ["N", 1.0, 0.3333, 0.4726], ["Ga", 0.1667, 0.6667, 0.431], ["Ga", 0.3333, 1.0, 0.431], ["Ga", 0.1667, 0.1667, 0.431], ["Ga", 0.3333, 0.5, 0.431], ["Ga", 0.5, 0.8333, 0.431], ["Ga", 0.5, 0.3333, 0.431], ["Ga", 0.6667, 0.6667, 0.431], ["Ga", 0.8333, 1.0, 0.431], ["Ga", 0.6667, 0.1667, 0.431], ["Ga", 0.8333, 0.5, 0.431], ["Ga", 0.0, 0.8333, 0.431], ["Ga", 1.0, 0.3333, 0.431], ["N", 0.0, 0.5, 0.4174], ["N", 0.1667, 0.8333, 0.4174], ["N", 0.0, 0.0, 0.4174], ["N", 0.1667, 0.3333, 0.4174], ["N", 0.3333, 0.6667, 0.4174], ["N", 0.3333, 0.1667, 0.4174], ["N", 0.5, 0.5, 0.4174], ["N", 0.6667, 0.8333, 0.4174], ["N", 0.5, 0.0, 0.4174], ["N", 0.6667, 0.3333, 0.4174], ["N", 0.8333, 0.6667, 0.4174], ["N", 0.8333, 0.1667, 0.4174], ["Ga", 0.0, 0.5, 0.3758], ["Ga", 0.1667, 0.8333, 0.3758], ["Ga", 0.0, 0.0, 0.3758], ["Ga", 0.1667, 0.3333, 0.3758], ["Ga", 0.3333, 0.6667, 0.3758], ["Ga", 0.3333, 0.1667, 0.3758], ["Ga", 0.5, 0.5, 0.3758], ["Ga", 0.6667, 0.8333, 0.3758], ["Ga", 0.5, 0.0, 0.3758], ["Ga", 0.6667, 0.3333, 0.3758], ["Ga", 0.8333, 0.6667, 0.3758], ["Ga", 0.8333, 0.1667, 0.3758], ["N", 0.1667, 0.6667, 0.3622], ["N", 0.3333, 1.0, 0.3622], ["N", 0.1667, 0.1667, 0.3622], ["N", 0.3333, 0.5, 0.3622], ["N", 0.5, 0.8333, 0.3622], ["N", 0.5, 0.3333, 0.3622], ["N", 0.6667, 0.6667, 0.3622], ["N", 0.8333, 1.0, 0.3622], ["N", 0.6667, 0.1667, 0.3622], ["N", 0.8333, 0.5, 0.3622], ["N", 0.0, 0.8333, 0.3622], ["N", 1.0, 0.3333, 0.3622], ["H", 0.3333, 1.0, 0.3405], ["H", 0.1667, 0.1667, 0.3405], ["H", 0.3333, 0.5, 0.3405], ["H", 0.5, 0.8333, 0.3405], ["H", 0.6667, 0.6667, 0.3405], ["H", 0.6667, 0.1667, 0.3405], ["H", 0.8333, 0.5, 0.3405], ["H", 0.0, 0.8333, 0.3405], ["H", 1.0, 0.3333, 0.3405], ["Ga", 0.0061, 0.4972, 0.0016], ["Ga", 0.1639, 0.8314, 0.9986], ["Ga", 0.0024, 0.0005, 0.9994], ["Ga", 0.1703, 0.3354, 0.0024], ["Ga", 0.3377, 0.6728, 0.9981], ["Ga", 0.3317, 0.1712, 0.0012], ["Ga", 0.502, 0.5062, 0.9993], ["Ga", 0.6696, 0.8367, 0.0012], ["Ga", 0.5034, 0.0048, 1.0], ["Ga", 0.6697, 0.334, 0.0002], ["Ga", 0.8358, 0.6655, 0.9998], ["Ga", 0.8358, 0.1681, 0.9997], ["N", 0.1711, 0.6691, 0.0129], ["N", 0.3319, 0.0006, 0.0124], ["N", 0.1651, 0.1666, 0.0148], ["N", 0.3367, 0.5065, 0.0136], ["N", 0.5025, 0.8375, 0.0137], ["N", 0.5025, 0.3385, 0.013], ["N", 0.6712, 0.6696, 0.0138], ["N", 0.8361, 0.0016, 0.0135], ["N", 0.6684, 0.1685, 0.0143], ["N", 0.8383, 0.5003, 0.0135], ["N", 0.001, 0.8319, 0.0137], ["N", 0.0016, 0.3311, 0.0148], ["Ga", 0.1681, 0.6676, 0.0549], ["Ga", 0.333, 0.9996, 0.0547], ["Ga", 0.166, 0.1661, 0.0558], ["Ga", 0.3345, 0.5018, 0.0551], ["Ga", 0.5001, 0.8337, 0.0551], ["Ga", 0.5006, 0.3345, 0.0549], ["Ga", 0.6675, 0.667, 0.0552], ["Ga", 0.8341, 0.0005, 0.055], ["Ga", 0.667, 0.1668, 0.0553], ["Ga", 0.8339, 0.5002, 0.0552], ["Ga", 0.0003, 0.8331, 0.055], ["Ga", 0.9997, 0.3325, 0.0558], ["N", 0.0, 0.5, 0.0688], ["N", 0.1667, 0.8333, 0.0688], ["N", 0.0, 0.0, 0.0688], ["N", 0.1667, 0.3333, 0.0688], ["N", 0.3333, 0.6667, 0.0688], ["N", 0.3333, 0.1667, 0.0688], ["N", 0.5, 0.5, 0.0688], ["N", 0.6667, 0.8333, 0.0688], ["N", 0.5, 0.0, 0.0688], ["N", 0.6667, 0.3333, 0.0688], ["N", 0.8333, 0.6667, 0.0688], ["N", 0.8333, 0.1667, 0.0688], ["Ga", 0.0, 0.5, 0.1105], ["Ga", 0.1667, 0.8333, 0.1105], ["Ga", 0.0, 0.0, 0.1105], ["Ga", 0.1667, 0.3333, 0.1105], ["Ga", 0.3333, 0.6667, 0.1105], ["Ga", 0.3333, 0.1667, 0.1105], ["Ga", 0.5, 0.5, 0.1105], ["Ga", 0.6667, 0.8333, 0.1105], ["Ga", 0.5, 0.0, 0.1105], ["Ga", 0.6667, 0.3333, 0.1105], ["Ga", 0.8333, 0.6667, 0.1105], ["Ga", 0.8333, 0.1667, 0.1105], ["N", 0.1667, 0.6667, 0.1241], ["N", 0.3333, 1.0, 0.1241], ["N", 0.1667, 0.1667, 0.1241], ["N", 0.3333, 0.5, 0.1241], ["N", 0.5, 0.8333, 0.1241], ["N", 0.5, 0.3333, 0.1241], ["N", 0.6667, 0.6667, 0.1241], ["N", 0.8333, 1.0, 0.1241], ["N", 0.6667, 0.1667, 0.1241], ["N", 0.8333, 0.5, 0.1241], ["N", 0.0, 0.8333, 0.1241], ["N", 1.0, 0.3333, 0.1241], ["Ga", 0.1667, 0.6667, 0.1657], ["Ga", 0.3333, 1.0, 0.1657], ["Ga", 0.1667, 0.1667, 0.1657], ["Ga", 0.3333, 0.5, 0.1657], ["Ga", 0.5, 0.8333, 0.1657], ["Ga", 0.5, 0.3333, 0.1657], ["Ga", 0.6667, 0.6667, 0.1657], ["Ga", 0.8333, 1.0, 0.1657], ["Ga", 0.6667, 0.1667, 0.1657], ["Ga", 0.8333, 0.5, 0.1657], ["Ga", 0.0, 0.8333, 0.1657], ["Ga", 1.0, 0.3333, 0.1657], ["N", 0.0, 0.5, 0.1793], ["N", 0.1667, 0.8333, 0.1793], ["N", 0.0, 0.0, 0.1793], ["N", 0.1667, 0.3333, 0.1793], ["N", 0.3333, 0.6667, 0.1793], ["N", 0.3333, 0.1667, 0.1793], ["N", 0.5, 0.5, 0.1793], ["N", 0.6667, 0.8333, 0.1793], ["N", 0.5, 0.0, 0.1793], ["N", 0.6667, 0.3333, 0.1793], ["N", 0.8333, 0.6667, 0.1793], ["N", 0.8333, 0.1667, 0.1793], ["Ga", 0.0, 0.5, 0.2209], ["Ga", 0.1667, 0.8333, 0.2209], ["Ga", 0.0, 0.0, 0.2209], ["Ga", 0.1667, 0.3333, 0.2209], ["Ga", 0.3333, 0.6667, 0.2209], ["Ga", 0.3333, 0.1667, 0.2209], ["Ga", 0.5, 0.5, 0.2209], ["Ga", 0.6667, 0.8333, 0.2209], ["Ga", 0.5, 0.0, 0.2209], ["Ga", 0.6667, 0.3333, 0.2209], ["Ga", 0.8333, 0.6667, 0.2209], ["Ga", 0.8333, 0.1667, 0.2209], ["N", 0.1667, 0.6667, 0.2346], ["N", 0.3333, 1.0, 0.2346], ["N", 0.1667, 0.1667, 0.2346], ["N", 0.3333, 0.5, 0.2346], ["N", 0.5, 0.8333, 0.2346], ["N", 0.5, 0.3333, 0.2346], ["N", 0.6667, 0.6667, 0.2346], ["N", 0.8333, 1.0, 0.2346], ["N", 0.6667, 0.1667, 0.2346], ["N", 0.8333, 0.5, 0.2346], ["N", 0.0, 0.8333, 0.2346], ["N", 1.0, 0.3333, 0.2346], ["H", 0.3333, 1.0, 0.2563], ["H", 0.1667, 0.1667, 0.2563], ["H", 0.3333, 0.5, 0.2563], ["H", 0.5, 0.8333, 0.2563], ["H", 0.6667, 0.6667, 0.2563], ["H", 0.6667, 0.1667, 0.2563], ["H", 0.8333, 0.5, 0.2563], ["H", 0.0, 0.8333, 0.2563], ["H", 1.0, 0.3333, 0.2563], ["O", 0.202, 0.3844, 0.8359], ["Mg", 0.0099, 0.7605, 0.7518], ["O", 0.8396, 0.8592, 0.9061], ["Be", 0.4906, 0.3323, 0.8495], ["Mg", 0.1677, 0.0038, 0.9406], ["O", 0.8092, 0.8515, 0.7248], ["O", 0.0027, 0.9776, 0.6341], ["Be", 0.764, 0.7296, 0.8877], ["Be", 0.4493, 0.1647, 0.6953], ["Mg", 0.3446, 0.1964, 0.8951], ["O", 0.7264, 0.9659, 0.8549], ["Be", 0.7695, 0.0172, 0.6508], ["Be", 0.073, 0.98, 0.7906], ["O", 0.3349, 0.6536, 0.7411], ["Be", 0.2397, 0.2592, 0.9475], ["Mg", 0.6972, 0.2305, 0.8377], ["O", 0.3204, 0.04, 0.6793], ["O", 0.3788, 0.1868, 0.7264], ["O", 0.8469, 0.6426, 0.7259], ["O", 0.1549, 0.2026, 0.6857], ["O", 0.4867, 0.3313, 0.6826], ["Mg", 0.4839, 0.1776, 0.9425], ["Be", 0.3402, 0.4913, 0.6444], ["Be", 0.4873, 0.7679, 0.7361], ["Be", 0.892, 0.528, 0.7259], ["O", 0.0212, 0.4808, 0.9621], ["Mg", 0.8077, 0.5046, 0.8794], ["Be", 0.6728, 0.8102, 0.84], ["Mg", 0.6145, 0.0248, 0.7162], ["Be", 0.7612, 0.2952, 0.7099], ["O", 0.9398, 0.8699, 0.7727], ["Mg", 0.2468, 0.2313, 0.8286], ["O", 0.5421, 0.0496, 0.8552], ["O", 0.7536, 0.7383, 0.855], ["O", 0.6947, 0.578, 0.9015], ["Be", 0.4844, 0.9239, 0.7679], ["O", 0.7465, 0.3214, 0.7985], ["O", 0.9819, 0.832, 0.6795], ["O", 0.2842, 0.8847, 0.8395], ["Mg", 0.1741, 0.144, 0.6485], ["O", 0.3634, 0.1612, 0.8531], ["O", 0.0835, 0.3869, 0.7291], ["O", 0.834, 0.6543, 0.9596], ["O", 0.6461, 0.3488, 0.6371], ["O", 0.182, 0.3443, 0.9631], ["Mg", 0.6718, 0.0081, 0.9439], ["Mg", 0.1765, 0.0756, 0.7113], ["O", 0.8251, 0.657, 0.8085], ["Be", 0.9106, 0.3014, 0.7431], ["O", 0.1477, 0.5604, 0.8054], ["Be", 0.0086, 0.4407, 0.8972], ["Mg", 0.3796, 0.711, 0.6745], ["O", 0.7501, 0.8711, 0.8068], ["O", 0.3564, 0.1778, 0.6337], ["Be", 0.0204, 0.8426, 0.6453], ["Mg", 0.6679, 0.5848, 0.7431], ["O", 0.1925, 0.2051, 0.9168], ["Be", 0.0992, 0.4039, 0.948], ["Mg", 0.1372, 0.5213, 0.7639], ["O", 0.4353, 0.9519, 0.7394], ["Mg", 0.8335, 0.3316, 0.9431], ["O", 0.4724, 0.475, 0.7262], ["O", 0.8032, 0.3768, 0.742], ["O", 0.0026, 0.9795, 0.9611], ["Mg", 0.814, 0.8266, 0.6549], ["Be", 0.7145, 0.3623, 0.7685], ["O", 0.9447, 0.6546, 0.8565], ["O", 0.2018, 0.3383, 0.6356], ["Mg", 0.9898, 0.6309, 0.9436], ["O", 0.5029, 0.72, 0.8372], ["O", 0.9505, 0.4531, 0.6348], ["O", 0.6293, 0.6652, 0.7759], ["Be", 0.445, 0.3336, 0.7148], ["Mg", 0.2915, 0.4736, 0.725], ["O", 0.3603, 0.6392, 0.6352], ["O", 0.8095, 0.1686, 0.6379], ["Mg", 0.6514, 0.4932, 0.9422], ["Be", 0.7936, 0.7592, 0.7924], ["O", 0.0192, 0.1928, 0.8736], ["O", 0.0685, 0.3676, 0.9165], ["Be", 0.8482, 0.7532, 0.7037], ["O", 0.7, 0.6994, 0.6849], ["Mg", 0.0875, 0.2289, 0.7701], ["Be", 0.6415, 0.0161, 0.8736], ["Be", 0.9377, 0.3212, 0.6487], ["O", 0.4299, 0.9408, 0.7956], ["O", 0.827, 0.1707, 0.961], ["O", 0.6711, 0.3362, 0.9608], ["Be", 0.038, 0.3227, 0.8522], ["Be", 0.8759, 0.2989, 0.8004], ["Mg", 0.0807, 0.6137, 0.8401], ["Mg", 0.8818, 0.0592, 0.8252], ["O", 0.3777, 0.7051, 0.9585], ["O", 0.4394, 0.4076, 0.8731], ["O", 0.508, 0.0178, 0.9602], ["Be", 0.3872, 0.0322, 0.8532], ["O", 0.8752, 0.6932, 0.6347], ["O", 0.1775, 0.8774, 0.6369], ["O", 0.0523, 0.6133, 0.7416], ["Be", 0.1695, 0.3394, 0.6713], ["Mg", 0.3234, 0.0311, 0.7529], ["Be", 0.853, 0.6957, 0.8401], ["Be", 0.5503, 0.4456, 0.8953], ["Be", 0.6369, 0.8035, 0.7829], ["Mg", 0.4125, 0.5213, 0.8453], ["O", 0.3192, 0.4946, 0.6801], ["Be", 0.2923, 0.9266, 0.8076], ["Mg", 0.3404, 0.8711, 0.9413], ["O", 0.0336, 0.4537, 0.8658], ["O", 0.2059, 0.9667, 0.7881], ["Mg", 0.1652, 0.8466, 0.6852], ["O", 0.2566, 0.4147, 0.7791], ["O", 0.0397, 0.0943, 0.7384], ["Mg", 0.5215, 0.5294, 0.6823], ["O", 0.2116, 0.7006, 0.6892], ["O", 0.5478, 0.8183, 0.7048], ["Mg", 0.8512, 0.0218, 0.8888], ["O", 0.5193, 0.5505, 0.9605], ["O", 0.3153, 0.1839, 0.9622], ["O", 0.8116, 0.1836, 0.721], ["O", 0.0238, 0.3294, 0.6738], ["O", 0.4587, 0.3927, 0.8194], ["Mg", 0.8318, 0.8274, 0.9455], ["Mg", 0.2493, 0.7652, 0.7292], ["O", 0.9501, 0.2886, 0.7745], ["O", 0.154, 0.8133, 0.958], ["O", 0.889, 0.2426, 0.8298], ["O", 0.6553, 0.3742, 0.8515], ["O", 0.5186, 0.3287, 0.9164], ["Mg", 0.4539, 0.8632, 0.8318], ["Mg", 0.9641, 0.1632, 0.703], ["Mg", 0.6759, 0.4597, 0.8114], ["O", 0.581, 0.8659, 0.7615], ["Mg", 0.4613, 0.462, 0.78], ["Be", 0.9219, 0.9455, 0.7455], ["O", 0.1649, 0.8976, 0.7278], ["Be", 0.5105, 0.6868, 0.9563], ["O", 0.6936, 0.0477, 0.9041], ["O", 0.8654, 0.4503, 0.6934], ["O", 0.0729, 0.1055, 0.8054], ["O", 0.6591, 0.83, 0.9602], ["Mg", 0.0664, 0.4987, 0.6962], ["Be", 0.4892, 0.3303, 0.6478], ["Be", 0.2023, 0.4576, 0.8079], ["O", 0.9051, 0.4805, 0.9127], ["O", 0.4805, 0.4723, 0.6376], ["O", 0.606, 0.1786, 0.6946], ["O", 0.4736, 0.0125, 0.6363], ["Be", 0.3383, 0.0227, 0.6465], ["O", 0.6948, 0.8809, 0.6338], ["O", 0.8037, 0.989, 0.6803], ["Mg", 0.8312, 0.5123, 0.6554], ["Be", 0.1011, 0.2574, 0.9015], ["Be", 0.7082, 0.8458, 0.6998], ["O", 0.3276, 0.0225, 0.9178], ["O", 0.6168, 0.4211, 0.7694], ["Mg", 0.6329, 0.1753, 0.6533]]}, "structure_after_r2scan": {"lattice_angstrom": [[9.567, 5.524, 0.0], [-9.567, 5.524, 0.0], [0.0, 0.0, 47.019]], "sites_fractional": [["Ga", 0.9952, 0.496, 0.5975], ["Ga", 0.1667, 0.8352, 0.5973], ["Ga", 0.9968, 0.9951, 0.5951], ["Ga", 0.1687, 0.3325, 0.5965], ["Ga", 0.3351, 0.6639, 0.5981], ["Ga", 0.3368, 0.168, 0.5942], ["Ga", 0.4991, 0.4993, 0.5978], ["Ga", 0.6648, 0.8374, 0.5961], ["Ga", 0.4934, 0.9975, 0.5976], ["Ga", 0.6641, 0.3367, 0.597], ["Ga", 0.8362, 0.6684, 0.5957], ["Ga", 0.8285, 0.165, 0.5963], ["N", 0.1654, 0.6649, 0.5853], ["N", 0.331, 0.9984, 0.582], ["N", 0.1657, 0.1645, 0.5831], ["N", 0.3337, 0.4981, 0.5826], ["N", 0.4965, 0.8337, 0.5833], ["N", 0.5011, 0.3367, 0.5821], ["N", 0.6657, 0.6677, 0.5843], ["N", 0.8343, 0.0033, 0.5823], ["N", 0.6629, 0.1672, 0.584], ["N", 0.8313, 0.4992, 0.5828], ["N", 0.0013, 0.8322, 0.5816], ["N", 0.9995, 0.3304, 0.5839], ["Ga", 0.1668, 0.6666, 0.5426], ["Ga", 0.333, 0.9992, 0.5412], ["Ga", 0.1664, 0.1666, 0.5415], ["Ga", 0.3338, 0.5, 0.5416], ["Ga", 0.4991, 0.8334, 0.5419], ["Ga", 0.5007, 0.3346, 0.5411], ["Ga", 0.6662, 0.6664, 0.5421], ["Ga", 0.8337, 0.0008, 0.5411], ["Ga", 0.6657, 0.1667, 0.542], ["Ga", 0.833, 0.4998, 0.5415], ["Ga", 0.0007, 0.8332, 0.5409], ["Ga", 0.0002, 0.3329, 0.5419], ["N", 0.0, 0.5, 0.5279], ["N", 0.1667, 0.8333, 0.5279], ["N", 0.0, 0.0, 0.5279], ["N", 0.1667, 0.3333, 0.5279], ["N", 0.3333, 0.6667, 0.5279], ["N", 0.3333, 0.1667, 0.5279], ["N", 0.5, 0.5, 0.5279], ["N", 0.6667, 0.8333, 0.5279], ["N", 0.5, 0.0, 0.5279], ["N", 0.6667, 0.3333, 0.5279], ["N", 0.8333, 0.6667, 0.5279], ["N", 0.8333, 0.1667, 0.5279], ["Ga", 0.0, 0.5, 0.4862], ["Ga", 0.1667, 0.8333, 0.4862], ["Ga", 0.0, 0.0, 0.4862], ["Ga", 0.1667, 0.3333, 0.4862], ["Ga", 0.3333, 0.6667, 0.4862], ["Ga", 0.3333, 0.1667, 0.4862], ["Ga", 0.5, 0.5, 0.4862], ["Ga", 0.6667, 0.8333, 0.4862], ["Ga", 0.5, 0.0, 0.4862], ["Ga", 0.6667, 0.3333, 0.4862], ["Ga", 0.8333, 0.6667, 0.4862], ["Ga", 0.8333, 0.1667, 0.4862], ["N", 0.1667, 0.6667, 0.4726], ["N", 0.3333, 1.0, 0.4726], ["N", 0.1667, 0.1667, 0.4726], ["N", 0.3333, 0.5, 0.4726], ["N", 0.5, 0.8333, 0.4726], ["N", 0.5, 0.3333, 0.4726], ["N", 0.6667, 0.6667, 0.4726], ["N", 0.8333, 1.0, 0.4726], ["N", 0.6667, 0.1667, 0.4726], ["N", 0.8333, 0.5, 0.4726], ["N", 0.0, 0.8333, 0.4726], ["N", 1.0, 0.3333, 0.4726], ["Ga", 0.1667, 0.6667, 0.431], ["Ga", 0.3333, 1.0, 0.431], ["Ga", 0.1667, 0.1667, 0.431], ["Ga", 0.3333, 0.5, 0.431], ["Ga", 0.5, 0.8333, 0.431], ["Ga", 0.5, 0.3333, 0.431], ["Ga", 0.6667, 0.6667, 0.431], ["Ga", 0.8333, 1.0, 0.431], ["Ga", 0.6667, 0.1667, 0.431], ["Ga", 0.8333, 0.5, 0.431], ["Ga", 0.0, 0.8333, 0.431], ["Ga", 1.0, 0.3333, 0.431], ["N", 0.0, 0.5, 0.4174], ["N", 0.1667, 0.8333, 0.4174], ["N", 0.0, 0.0, 0.4174], ["N", 0.1667, 0.3333, 0.4174], ["N", 0.3333, 0.6667, 0.4174], ["N", 0.3333, 0.1667, 0.4174], ["N", 0.5, 0.5, 0.4174], ["N", 0.6667, 0.8333, 0.4174], ["N", 0.5, 0.0, 0.4174], ["N", 0.6667, 0.3333, 0.4174], ["N", 0.8333, 0.6667, 0.4174], ["N", 0.8333, 0.1667, 0.4174], ["Ga", 0.0, 0.5, 0.3758], ["Ga", 0.1667, 0.8333, 0.3758], ["Ga", 0.0, 0.0, 0.3758], ["Ga", 0.1667, 0.3333, 0.3758], ["Ga", 0.3333, 0.6667, 0.3758], ["Ga", 0.3333, 0.1667, 0.3758], ["Ga", 0.5, 0.5, 0.3758], ["Ga", 0.6667, 0.8333, 0.3758], ["Ga", 0.5, 0.0, 0.3758], ["Ga", 0.6667, 0.3333, 0.3758], ["Ga", 0.8333, 0.6667, 0.3758], ["Ga", 0.8333, 0.1667, 0.3758], ["N", 0.1667, 0.6667, 0.3622], ["N", 0.3333, 1.0, 0.3622], ["N", 0.1667, 0.1667, 0.3622], ["N", 0.3333, 0.5, 0.3622], ["N", 0.5, 0.8333, 0.3622], ["N", 0.5, 0.3333, 0.3622], ["N", 0.6667, 0.6667, 0.3622], ["N", 0.8333, 1.0, 0.3622], ["N", 0.6667, 0.1667, 0.3622], ["N", 0.8333, 0.5, 0.3622], ["N", 0.0, 0.8333, 0.3622], ["N", 1.0, 0.3333, 0.3622], ["H", 0.3333, 1.0, 0.3405], ["H", 0.1667, 0.1667, 0.3405], ["H", 0.3333, 0.5, 0.3405], ["H", 0.5, 0.8333, 0.3405], ["H", 0.6667, 0.6667, 0.3405], ["H", 0.6667, 0.1667, 0.3405], ["H", 0.8333, 0.5, 0.3405], ["H", 0.0, 0.8333, 0.3405], ["H", 1.0, 0.3333, 0.3405], ["Ga", 0.0053, 0.4959, 0.0016], ["Ga", 0.1628, 0.8302, 0.9985], ["Ga", 0.0014, 0.999, 0.9994], ["Ga", 0.1695, 0.3343, 0.0023], ["Ga", 0.3369, 0.6717, 0.9981], ["Ga", 0.3306, 0.17, 0.0012], ["Ga", 0.5012, 0.5053, 0.9993], ["Ga", 0.6687, 0.8356, 0.0011], ["Ga", 0.5025, 0.0038, 0.9999], ["Ga", 0.6687, 0.3329, 0.0001], ["Ga", 0.8348, 0.6643, 0.9997], ["Ga", 0.8347, 0.1669, 0.9997], ["N", 0.1703, 0.6682, 0.0129], ["N", 0.3311, 0.9997, 0.0124], ["N", 0.1642, 0.1656, 0.0148], ["N", 0.336, 0.5056, 0.0136], ["N", 0.5019, 0.8366, 0.0137], ["N", 0.5017, 0.3375, 0.013], ["N", 0.6706, 0.6688, 0.0138], ["N", 0.8353, 0.0006, 0.0134], ["N", 0.6676, 0.1676, 0.0143], ["N", 0.8376, 0.4993, 0.0134], ["N", 0.0002, 0.8307, 0.0137], ["N", 0.001, 0.33, 0.0148], ["Ga", 0.168, 0.6675, 0.0548], ["Ga", 0.3328, 0.9995, 0.0546], ["Ga", 0.1658, 0.166, 0.0557], ["Ga", 0.3343, 0.5016, 0.055], ["Ga", 0.5, 0.8337, 0.055], ["Ga", 0.5005, 0.3345, 0.0548], ["Ga", 0.6675, 0.667, 0.0551], ["Ga", 0.834, 0.0004, 0.0549], ["Ga", 0.6668, 0.1667, 0.0552], ["Ga", 0.8338, 0.5002, 0.055], ["Ga", 0.0001, 0.8329, 0.0549], ["Ga", 0.9996, 0.3324, 0.0558], ["N", 0.0, 0.5, 0.0688], ["N", 0.1667, 0.8333, 0.0688], ["N", 0.0, 0.0, 0.0688], ["N", 0.1667, 0.3333, 0.0688], ["N", 0.3333, 0.6667, 0.0688], ["N", 0.3333, 0.1667, 0.0688], ["N", 0.5, 0.5, 0.0688], ["N", 0.6667, 0.8333, 0.0688], ["N", 0.5, 0.0, 0.0688], ["N", 0.6667, 0.3333, 0.0688], ["N", 0.8333, 0.6667, 0.0688], ["N", 0.8333, 0.1667, 0.0688], ["Ga", 0.0, 0.5, 0.1105], ["Ga", 0.1667, 0.8333, 0.1105], ["Ga", 0.0, 0.0, 0.1105], ["Ga", 0.1667, 0.3333, 0.1105], ["Ga", 0.3333, 0.6667, 0.1105], ["Ga", 0.3333, 0.1667, 0.1105], ["Ga", 0.5, 0.5, 0.1105], ["Ga", 0.6667, 0.8333, 0.1105], ["Ga", 0.5, 0.0, 0.1105], ["Ga", 0.6667, 0.3333, 0.1105], ["Ga", 0.8333, 0.6667, 0.1105], ["Ga", 0.8333, 0.1667, 0.1105], ["N", 0.1667, 0.6667, 0.1241], ["N", 0.3333, 1.0, 0.1241], ["N", 0.1667, 0.1667, 0.1241], ["N", 0.3333, 0.5, 0.1241], ["N", 0.5, 0.8333, 0.1241], ["N", 0.5, 0.3333, 0.1241], ["N", 0.6667, 0.6667, 0.1241], ["N", 0.8333, 1.0, 0.1241], ["N", 0.6667, 0.1667, 0.1241], ["N", 0.8333, 0.5, 0.1241], ["N", 0.0, 0.8333, 0.1241], ["N", 1.0, 0.3333, 0.1241], ["Ga", 0.1667, 0.6667, 0.1657], ["Ga", 0.3333, 1.0, 0.1657], ["Ga", 0.1667, 0.1667, 0.1657], ["Ga", 0.3333, 0.5, 0.1657], ["Ga", 0.5, 0.8333, 0.1657], ["Ga", 0.5, 0.3333, 0.1657], ["Ga", 0.6667, 0.6667, 0.1657], ["Ga", 0.8333, 1.0, 0.1657], ["Ga", 0.6667, 0.1667, 0.1657], ["Ga", 0.8333, 0.5, 0.1657], ["Ga", 0.0, 0.8333, 0.1657], ["Ga", 1.0, 0.3333, 0.1657], ["N", 0.0, 0.5, 0.1793], ["N", 0.1667, 0.8333, 0.1793], ["N", 0.0, 0.0, 0.1793], ["N", 0.1667, 0.3333, 0.1793], ["N", 0.3333, 0.6667, 0.1793], ["N", 0.3333, 0.1667, 0.1793], ["N", 0.5, 0.5, 0.1793], ["N", 0.6667, 0.8333, 0.1793], ["N", 0.5, 0.0, 0.1793], ["N", 0.6667, 0.3333, 0.1793], ["N", 0.8333, 0.6667, 0.1793], ["N", 0.8333, 0.1667, 0.1793], ["Ga", 0.0, 0.5, 0.2209], ["Ga", 0.1667, 0.8333, 0.2209], ["Ga", 0.0, 0.0, 0.2209], ["Ga", 0.1667, 0.3333, 0.2209], ["Ga", 0.3333, 0.6667, 0.2209], ["Ga", 0.3333, 0.1667, 0.2209], ["Ga", 0.5, 0.5, 0.2209], ["Ga", 0.6667, 0.8333, 0.2209], ["Ga", 0.5, 0.0, 0.2209], ["Ga", 0.6667, 0.3333, 0.2209], ["Ga", 0.8333, 0.6667, 0.2209], ["Ga", 0.8333, 0.1667, 0.2209], ["N", 0.1667, 0.6667, 0.2346], ["N", 0.3333, 1.0, 0.2346], ["N", 0.1667, 0.1667, 0.2346], ["N", 0.3333, 0.5, 0.2346], ["N", 0.5, 0.8333, 0.2346], ["N", 0.5, 0.3333, 0.2346], ["N", 0.6667, 0.6667, 0.2346], ["N", 0.8333, 1.0, 0.2346], ["N", 0.6667, 0.1667, 0.2346], ["N", 0.8333, 0.5, 0.2346], ["N", 0.0, 0.8333, 0.2346], ["N", 1.0, 0.3333, 0.2346], ["H", 0.3333, 1.0, 0.2563], ["H", 0.1667, 0.1667, 0.2563], ["H", 0.3333, 0.5, 0.2563], ["H", 0.5, 0.8333, 0.2563], ["H", 0.6667, 0.6667, 0.2563], ["H", 0.6667, 0.1667, 0.2563], ["H", 0.8333, 0.5, 0.2563], ["H", 0.0, 0.8333, 0.2563], ["H", 1.0, 0.3333, 0.2563], ["O", 0.1926, 0.3739, 0.8359], ["Mg", 0.9993, 0.7475, 0.751], ["O", 0.8372, 0.8535, 0.9057], ["Be", 0.4826, 0.3249, 0.8493], ["Mg", 0.1636, 0.0019, 0.94], ["O", 0.8007, 0.8412, 0.7245], ["O", 0.9993, 0.9733, 0.6342], ["Be", 0.7598, 0.7236, 0.8873], ["Be", 0.4413, 0.1547, 0.6954], ["Mg", 0.3403, 0.1927, 0.8948], ["O", 0.719, 0.9574, 0.8546], ["Be", 0.7645, 0.0122, 0.6509], ["Be", 0.0638, 0.9696, 0.7903], ["O", 0.3254, 0.642, 0.7408], ["Be", 0.2359, 0.255, 0.9475], ["Mg", 0.6891, 0.2224, 0.8376], ["O", 0.3122, 0.0322, 0.679], ["O", 0.3712, 0.177, 0.7262], ["O", 0.8357, 0.6301, 0.7254], ["O", 0.1489, 0.1958, 0.6859], ["O", 0.4811, 0.3226, 0.6824], ["Mg", 0.4806, 0.1739, 0.9423], ["Be", 0.336, 0.4846, 0.6444], ["Be", 0.4779, 0.7579, 0.736], ["Be", 0.8795, 0.5147, 0.7253], ["O", 0.0183, 0.4769, 0.9621], ["Mg", 0.8013, 0.4968, 0.8792], ["Be", 0.6646, 0.801, 0.8398], ["Mg", 0.6077, 0.0141, 0.7159], ["Be", 0.7508, 0.283, 0.7099], ["O", 0.9315, 0.8583, 0.7724], ["Mg", 0.2366, 0.2201, 0.8283], ["O", 0.5348, 0.0418, 0.8554], ["O", 0.7467, 0.7308, 0.8547], ["O", 0.6904, 0.5726, 0.9012], ["Be", 0.4777, 0.9156, 0.7676], ["O", 0.737, 0.3109, 0.7984], ["O", 0.9756, 0.8235, 0.6793], ["O", 0.2778, 0.8782, 0.8393], ["Mg", 0.1721, 0.1378, 0.6491], ["O", 0.3563, 0.1537, 0.8531], ["O", 0.0744, 0.3735, 0.7292], ["O", 0.8311, 0.6506, 0.9596], ["O", 0.6422, 0.344, 0.637], ["O", 0.1791, 0.3408, 0.9631], ["Mg", 0.6687, 0.0049, 0.9437], ["Mg", 0.1677, 0.0663, 0.7117], ["O", 0.817, 0.6465, 0.8082], ["Be", 0.8999, 0.289, 0.7431], ["O", 0.1358, 0.5471, 0.8049], ["Be", 0.0027, 0.4337, 0.897], ["Mg", 0.372, 0.7006, 0.6747], ["O", 0.7412, 0.8604, 0.8066], ["O", 0.3534, 0.1729, 0.6336], ["Be", 0.0151, 0.8366, 0.6452], ["Mg", 0.6585, 0.5725, 0.7434], ["O", 0.1868, 0.1984, 0.917], ["Be", 0.0961, 0.4, 0.948], ["Mg", 0.129, 0.5107, 0.7635], ["O", 0.4273, 0.9403, 0.7389], ["Mg", 0.8305, 0.3277, 0.943], ["O", 0.4649, 0.465, 0.726], ["O", 0.7919, 0.3647, 0.7418], ["O", 0.9993, 0.9754, 0.9612], ["Mg", 0.8104, 0.8227, 0.655], ["Be", 0.703, 0.3491, 0.7683], ["O", 0.9368, 0.6464, 0.8563], ["O", 0.1984, 0.3317, 0.6357], ["Mg", 0.9871, 0.6269, 0.9436], ["O", 0.4945, 0.7116, 0.8374], ["O", 0.9457, 0.449, 0.6348], ["O", 0.6207, 0.6541, 0.7759], ["Be", 0.4391, 0.3243, 0.7147], ["Mg", 0.2832, 0.4616, 0.7246], ["O", 0.3552, 0.6321, 0.6353], ["O", 0.806, 0.1644, 0.6381], ["Mg", 0.6473, 0.4893, 0.9419], ["Be", 0.7855, 0.749, 0.7922], ["O", 0.0134, 0.1863, 0.8739], ["O", 0.0649, 0.3634, 0.9165], ["Be", 0.8391, 0.7431, 0.7034], ["O", 0.6937, 0.6916, 0.6841], ["Mg", 0.0769, 0.2178, 0.7697], ["Be", 0.6352, 0.0089, 0.8734], ["Be", 0.9337, 0.3177, 0.6489], ["O", 0.4236, 0.9354, 0.7952], ["O", 0.8233, 0.1674, 0.9611], ["O", 0.6685, 0.3335, 0.9608], ["Be", 0.0295, 0.3129, 0.8521], ["Be", 0.8654, 0.287, 0.8001], ["Mg", 0.0686, 0.6011, 0.8392], ["Mg", 0.8715, 0.0486, 0.8241], ["O", 0.3758, 0.7027, 0.9586], ["O", 0.4327, 0.4006, 0.8732], ["O", 0.5047, 0.0148, 0.9603], ["Be", 0.3801, 0.0247, 0.8532], ["O", 0.8717, 0.6887, 0.6344], ["O", 0.1728, 0.8725, 0.6367], ["O", 0.0421, 0.5997, 0.7403], ["Be", 0.1637, 0.3327, 0.6713], ["Mg", 0.3167, 0.0208, 0.7527], ["Be", 0.8453, 0.6871, 0.8397], ["Be", 0.5458, 0.4402, 0.8951], ["Be", 0.6277, 0.792, 0.7828], ["Mg", 0.4037, 0.5122, 0.8451], ["O", 0.3138, 0.486, 0.6799], ["Be", 0.2862, 0.9211, 0.8076], ["Mg", 0.3373, 0.8685, 0.9411], ["O", 0.0249, 0.4444, 0.8656], ["O", 0.2001, 0.9622, 0.7882], ["Mg", 0.1592, 0.8382, 0.6849], ["O", 0.2465, 0.4025, 0.7792], ["O", 0.0305, 0.0827, 0.7384], ["Mg", 0.5158, 0.5209, 0.6823], ["O", 0.2043, 0.6915, 0.689], ["O", 0.5396, 0.8074, 0.7047], ["Mg", 0.8454, 0.0143, 0.8882], ["O", 0.5175, 0.5484, 0.9606], ["O", 0.3119, 0.1803, 0.9622], ["O", 0.8033, 0.1731, 0.7206], ["O", 0.0198, 0.3252, 0.6738], ["O", 0.4498, 0.3834, 0.8195], ["Mg", 0.829, 0.8234, 0.9452], ["Mg", 0.2403, 0.7543, 0.729], ["O", 0.9373, 0.2736, 0.7743], ["O", 0.1514, 0.8103, 0.9581], ["O", 0.8801, 0.2323, 0.8297], ["O", 0.6471, 0.3663, 0.8515], ["O", 0.5149, 0.3241, 0.9163], ["Mg", 0.4473, 0.856, 0.8314], ["Mg", 0.9578, 0.1561, 0.703], ["Mg", 0.6672, 0.4502, 0.811], ["O", 0.5711, 0.8539, 0.7616], ["Mg", 0.4508, 0.4516, 0.7801], ["Be", 0.9123, 0.9343, 0.7454], ["O", 0.1572, 0.887, 0.7278], ["Be", 0.5079, 0.6839, 0.9561], ["O", 0.6888, 0.0419, 0.9039], ["O", 0.8551, 0.438, 0.693], ["O", 0.062, 0.0944, 0.8052], ["O", 0.6567, 0.8272, 0.9602], ["Mg", 0.0582, 0.4909, 0.6972], ["Be", 0.4854, 0.3244, 0.6477], ["Be", 0.1914, 0.4453, 0.8078], ["O", 0.9012, 0.4755, 0.9126], ["O", 0.4759, 0.4661, 0.6376], ["O", 0.5967, 0.1679, 0.6947], ["O", 0.4702, 0.0092, 0.6362], ["Be", 0.3337, 0.0166, 0.6464], ["O", 0.6918, 0.8768, 0.6335], ["O", 0.7955, 0.9814, 0.6805], ["Mg", 0.8261, 0.5075, 0.6555], ["Be", 0.0956, 0.2514, 0.9016], ["Be", 0.6996, 0.8355, 0.6997], ["O", 0.3244, 0.0193, 0.9177], ["O", 0.6053, 0.4081, 0.7694], ["Mg", 0.6286, 0.1709, 0.6536]]}, "definitions": "The barrier for holes is the channel's valence edge less the insulator's, and that for electrons is the insulator's conduction edge less the channel's. By our own rule, the glass's valence edge passes over one filled level for every 20 anions, which in oxides usually puts it 0.2 to 0.7 eV under the highest, and with nitrogen can put it further. Its conduction edge passes over up to as many empty levels that are spread over fewer than ten atoms.", "run_times": ["r²SCAN and HSE06 on the channel's crystal (4 atoms): 11 s on 16 vCPUs (Intel Xeon).", "melt, quench and vibrations of the glass with PET-MAD, 6 runs (140 atoms): 1,438 to 3,359 s each on 4 vCPUs (AMD EPYC, Intel Xeon).", "r²SCAN relaxation of the glass in the DFT code, 6 runs (140 atoms): 114 to 483 s each on 16 vCPUs (AMD EPYC, Intel Xeon).", "levels of the glass in the DFT code, once with HSE06 and twice with dielectric-dependent PBE0, 6 runs (140 atoms): 265 to 585 s each on 16 vCPUs (AMD EPYC, Intel Xeon).", "melt and quench of the insulator on the channel with PET-MAD, 10 runs (325 atoms): 763 to 2,789 s each on 16 vCPUs (AMD EPYC, Intel Xeon).", "r²SCAN relaxation of the stack in the DFT code, 10 runs (415 atoms): 359 to 838 s each on 16 vCPUs (AMD EPYC, Intel Xeon)."]}